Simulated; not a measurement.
{"material": "amorphous Ge₄₇Te₃₆Se₁₇", "family": "selector and phase-change alloys", "design": {"base": "Ge", "second": "Se", "second_percent": 17, "third": "Te", "third_percent": 36, "fourth": null, "fourth_percent": 0}, "nominal_atomic_percent": {"Ge": 47.0, "Se": 17.0, "Te": 36.0}, "method": "One cell of this glass, which learned potentials quenched from the melt and DFT then relaxed. One cell's values scatter about the glass's. The melts were cooled under a load, which was chosen to bring six trial glasses near their measured densities. So fast a quench leaves more disorder than a real glass has, and the composition may really crystallise or unmix. VASP then calculated the cells in r²SCAN+rVV10 at one k-point, without spin. A cell counts as relaxed if no force is over 0.15 eV/Å. A learned potential proposes how the ions follow a strain or a field, and directions in which it slides are pinned. That can leave one cell's modulus a fifth too high. The moduli are Voigt's averages, an upper bound. Neighbours are counted within 0.4 Å of the sum of their covalent radii but not across four-membered rings, and their means are over the atoms. The mean bond length averages each kind of bond's median. The formation energy is from the elements' crystals and molecules, whose runs had their own cutoff and k-meshes, with no correction. The electrons' responses are plain r²SCAN's. The spectrum is of independent electrons on a finer mesh, with the empty bands raised by HSE06's shift. Tauc's line is fitted where α is 100,000 to 400,000 per cm. The index is at 1550 nm, from that spectrum alone. The index leaves out the defects' absorption, below the Tauc gap or under 0.25 eV in r²SCAN. A nearly gapless cell's index can be a fifth from the others'.", "check_against_measurements": {"summary": "Against measurements on chalcogenide films and glasses, this method's mean error, and its root-mean-square error in a change, were: density 3% low and 4% (32 cases, and 1 with no value); Young's modulus 14% low and 20% (32 cases); index 7% high and 11% (18 cases); dielectric constant κ 4% high and 24% (8 cases, and 2 with no value); Tauc gap 22% low and 29% (27 cases). Over amorphous materials of all sorts, they were 1% high and 2% for 50 bond lengths, and 1% high and 13% for 53 coordination numbers. Between like materials the Tauc gap did no better than predicting no change. There were too few cases to judge dielectric constant κ. No formation energy or thermal conductivity was compared.", "properties": {"density": {"bar": "met", "least_change_taken_as_resolved": "10%"}, "Young's modulus": {"bar": "missed, with an error in a change of 20%, against a bar of 13% and 44% for predicting no change", "least_change_taken_as_resolved": "22%"}, "refractive index": {"bar": "missed, with an error in a change of 11%, against a bar of 3.5% and 22% for predicting no change", "least_change_taken_as_resolved": "13%"}, "mean bond length": {"bar": "missed, with an error in a change of 2.7% among films, against a bar of 2% and 22% for predicting no change", "least_change_taken_as_resolved": "4%"}, "mean coordination number": {"bar": "missed, with an error in a change of 13% (15% among films), against a bar of 10% and 69% for predicting no change", "least_change_taken_as_resolved": "17%"}}, "failed": {"Tauc gap, between like materials": "an error in a change of 29%, against a bar of 9% and 24% for predicting no change"}}, "atoms_in_the_cell": {"Ge": 47, "Se": 17, "Te": 36}, "density_g_per_cm3": 5.34, "youngs_modulus_gpa": 28.528, "mean_coordination": 2.96, "mean_bond_length_angstrom": 2.643, "formation_energy_ev_per_atom": -0.001, "bulk_modulus_gpa": 22.665, "shear_modulus_gpa": 11.055, "failures": [], "structure_from_the_learned_potential": {"cubic_cell_side_angstrom": 14.249, "positions_angstrom": {"Ge": [[10.724, 9.113, 12.233], [12.144, 1.562, 1.293], [6.484, 6.695, 8.357], [11.991, 12.702, 11.609], [8.659, 1.981, 0.022], [1.619, 3.166, 12.691], [4.813, 0.498, 7.339], [11.564, 1.981, 8.568], [5.465, 2.645, 1.658], [0.107, 13.7, 12.338], [10.794, 12.665, 5.125], [4.395, 10.544, 11.378], [5.371, 1.073, 11.155], [0.528, 9.07, 11.223], [12.489, 3.477, 5.511], [5.172, 4.67, 9.09], [9.404, 10.878, 8.071], [5.281, 6.501, 1.83], [2.253, 9.895, 2.021], [3.168, 12.626, 9.865], [0.761, 13.275, 2.703], [0.352, 7.751, 5.816], [2.65, 4.89, 9.377], [9.185, 4.331, 0.857], [1.924, 11.956, 6.755], [7.459, 12.298, 11.714], [7.779, 6.371, 1.331], [2.743, 7.538, 13.541], [13.332, 5.859, 2.648], [9.035, 13.588, 6.757], [11.792, 5.421, 7.093], [11.632, 2.544, 13.181], [9.942, 7.052, 6.701], [7.587, 7.934, 10.305], [7.751, 11.641, 4.045], [1.7, 1.1, 1.397], [7.898, 2.541, 8.818], [12.998, 6.363, 14.186], [1.236, 10.047, 5.286], [3.271, 7.346, 9.259], [9.523, 9.178, 1.238], [13.737, 14.037, 6.492], [9.332, 1.643, 3.616], [10.225, 8.963, 4.995], [4.373, 12.025, 3.758], [2.488, 4.484, 2.207], [1.948, 5.865, 5.335]], "Se": [[5.675, 11.49, 13.203], [1.8, 9.254, 9.192], [12.697, 7.491, 4.404], [9.296, 7.359, 2.918], [4.656, 7.942, 7.401], [9.935, 11.623, 3.113], [3.396, 9.615, 4.315], [1.738, 13.917, 5.4], [0.587, 3.263, 0.751], [9.845, 0.433, 1.401], [9.67, 1.525, 12.17], [7.854, 5.918, 6.516], [6.226, 10.941, 2.453], [3.028, 12.383, 1.679], [4.572, 8.53, 0.808], [2.484, 4.255, 6.987], [0.384, 4.29, 4.211]], "Te": [[4.435, 4.607, 0.125], [11.883, 10.708, 6.515], [13.956, 2.314, 7.516], [9.785, 1.956, 6.573], [1.376, 7.068, 1.865], [4.42, 5.743, 4.222], [13.674, 6.981, 8.097], [12.172, 8.928, 0.273], [0.612, 12.555, 8.919], [7.267, 3.535, 3.273], [6.392, 3.607, 11.141], [12.414, 0.196, 4.103], [6.917, 14.22, 9.015], [6.914, 10.486, 9.752], [11.018, 4.381, 9.437], [9.991, 8.251, 9.02], [12.567, 10.291, 10.494], [0.033, 6.576, 11.733], [14.013, 10.697, 3.25], [3.188, 1.162, 9.48], [13.595, 1.99, 11.51], [4.725, 7.638, 11.44], [7.134, 14.033, 4.849], [7.797, 9.919, 6.038], [8.142, 7.883, 13.496], [10.888, 3.859, 2.822], [3.6, 1.786, 3.189], [10.945, 13.807, 9.347], [5.909, 3.158, 7.07], [10.744, 5.08, 13.0], [9.873, 11.615, 13.012], [2.804, 0.743, 13.235], [4.352, 11.735, 7.564], [13.232, 13.246, 0.469], [6.334, 0.835, 0.053], [1.895, 10.181, 13.133]]}}, "structure_relaxed_by_dft": {"cubic_cell_side_angstrom": 14.273, "positions_angstrom": {"Ge": [[10.72, 9.004, 12.335], [12.236, 1.54, 1.281], [6.486, 6.662, 8.351], [12.048, 12.759, 11.711], [8.74, 2.055, 14.243], [1.675, 3.275, 12.663], [5.03, 0.568, 7.628], [11.551, 1.913, 8.588], [5.478, 2.709, 1.711], [0.419, 13.909, 12.29], [10.752, 12.733, 5.164], [4.336, 10.538, 11.365], [5.501, 1.067, 11.287], [0.535, 9.179, 11.139], [12.415, 3.401, 5.531], [5.178, 4.629, 9.111], [9.47, 10.893, 8.138], [5.252, 6.579, 1.73], [2.213, 9.905, 1.977], [3.268, 12.643, 9.901], [0.645, 13.217, 2.776], [0.324, 7.613, 5.82], [2.606, 4.76, 9.373], [9.252, 4.433, 0.784], [1.895, 11.879, 6.786], [7.457, 12.164, 11.658], [7.774, 6.458, 1.232], [2.609, 7.831, 13.471], [13.351, 5.709, 2.675], [8.989, 13.761, 6.799], [11.719, 5.36, 7.066], [11.757, 2.525, 13.181], [9.931, 7.068, 6.677], [7.545, 7.811, 10.362], [7.757, 11.729, 4.078], [1.578, 1.183, 1.441], [8.053, 2.495, 8.976], [13.238, 6.398, 0.025], [1.23, 9.932, 5.337], [3.208, 7.223, 9.284], [9.616, 9.273, 1.371], [13.704, 14.003, 6.527], [9.294, 1.634, 3.576], [10.218, 8.968, 4.98], [4.333, 12.011, 3.809], [2.47, 4.468, 2.168], [1.968, 5.766, 5.305]], "Se": [[5.546, 11.748, 13.114], [1.873, 9.235, 9.139], [12.696, 7.362, 4.377], [9.19, 7.387, 2.942], [4.599, 7.842, 7.415], [9.93, 11.725, 3.121], [3.366, 9.564, 4.237], [1.667, 13.808, 5.361], [0.5, 3.381, 0.619], [9.902, 0.458, 1.361], [9.76, 1.541, 12.129], [7.785, 6.043, 6.404], [6.214, 10.964, 2.522], [2.964, 12.415, 1.75], [4.508, 8.665, 0.776], [2.529, 4.163, 6.955], [0.444, 4.173, 4.185]], "Te": [[4.411, 4.579, 0.078], [11.819, 10.703, 6.538], [13.941, 2.29, 7.503], [9.851, 2.064, 6.545], [1.341, 7.045, 1.693], [4.442, 5.777, 4.128], [13.602, 6.916, 8.116], [12.271, 8.913, 0.316], [0.7, 12.593, 8.978], [7.348, 3.633, 3.24], [6.57, 3.612, 11.146], [12.462, 0.14, 4.087], [7.084, 14.046, 9.257], [6.817, 10.353, 9.759], [10.908, 4.36, 9.439], [9.948, 8.239, 9.053], [12.531, 10.277, 10.526], [0.274, 6.638, 11.853], [13.966, 10.677, 3.373], [3.295, 1.188, 9.626], [13.676, 2.096, 11.41], [4.605, 7.406, 11.599], [7.116, 14.16, 4.806], [7.823, 9.972, 6.054], [7.944, 8.338, 13.706], [10.92, 3.95, 2.807], [3.595, 1.837, 3.229], [10.884, 13.744, 9.347], [6.049, 3.103, 7.13], [10.966, 5.1, 13.037], [9.901, 11.575, 13.01], [2.792, 0.775, 13.318], [4.376, 11.828, 7.547], [13.29, 13.312, 0.261], [6.429, 0.846, 0.174], [1.786, 10.445, 13.049]]}}, "run_times": ["melt and quench on a learned NEP in LAMMPS, and an anneal on PET-MAD-S 1.6, 6 runs (100 atoms): 724 to 903 s each on 4 vCPUs (Intel Xeon).", "r²SCAN+rVV10 relaxation in VASP, 6 runs (100 atoms): 601 to 1,890 s each on 16 vCPUs (AMD EPYC, Intel Xeon).", "r²SCAN response to a field in VASP, with no result, 3 runs: 50 to 6,532 s each on 16 vCPUs (AMD EPYC, Intel Xeon).", "r²SCAN+rVV10 elastic constants in VASP, 6 runs (100 atoms): 1,067 to 2,318 s each on 16 vCPUs (AMD EPYC, Intel Xeon).", "HSE06 levels in VASP, 4 runs (100 atoms): 189 to 330 s each on 16 vCPUs (AMD EPYC, Intel Xeon).", "r²SCAN optical spectrum in VASP, 4 runs (100 atoms): 343 to 980 s each on 16 vCPUs (AMD EPYC, Intel Xeon).", "r²SCAN response to a field in VASP (100 atoms): 2,110 s on 16 vCPUs (Intel Xeon).", "r²SCAN+rVV10 force constants in VASP (100 atoms): 682 s on 16 vCPUs (Intel Xeon)."]}